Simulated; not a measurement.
{"material": "amorphous SiO₂/largely crystalline HfO₂ with an oxide layer of Al", "family": "dipole layers between amorphous silica and largely crystalline hafnia", "design": {"dopant": "Al", "codopant": null, "share": 50}, "added_cations_1e14_per_cm2": {"Al": 7.26}, "method": "Learned potentials made this structure. NEP89 quenched the two films, and PET-MAD relaxed them, and then, with every mass set to 25 u, melted the middle of the stack at 5000 K, held it at 3200 K for 4.5 ps, cooled it to 1400 K in 9 ps and then to 100 K, and relaxed it. r²SCAN at 500 eV (PAW, Γ point, dipole correction) then relaxed it for up to 12 steps, towards 0.12 eV/Å. Atoms tagged 0 stayed where the potentials put them, and those tagged 2 moved as one body. The undoped stacks' and crystalline oxides' values were calculated beforehand in the DFT code, with the same PAW files. A threshold shift is the vacuum step of a blank, which is the same stack with a layer of HfO₂, less this stack's.", "check_against_measurements": "This method missed its check: for six elements, differences between mean shifts were 0.32 V off, where 0.25 was allowed and predicting no change gives 0.44. That supports a large change's direction, and not its size. The other quantities are unchecked. Measured with Al alone, in other stacks: +40 mV for each 10¹⁴/cm² (Suarez-Segovia et al., IEEE Electron Device Letters), and +0.12 V for 0.56 nm of its oxide (Zheng et al., IEEE Transactions on Electron Devices, 2022).", "limits": "There is no silicon channel, gate metal or fixed charge, and the layer was put at the interface by hand. The potentials have no explicit long-range electrostatics. PET-MAD's energies favour large dipoles more than r²SCAN's do, so it probably exaggerates differences between layers. The slab's free faces can set its gap. The melt's height is fixed by an assumed volume for each oxide, which the added thickness mostly repeats.", "note": "This is one small glass. Its step scatters from glass to glass by 0.6 to 1.2 V, depending on the layer, so only the mean of many is a prediction. A state's shares are as the DFT code divides it among the atoms, and another division would give other shares.", "zero_of_the_shifts": "The blank only adds HfO₂ to HfO₂, which should shift nothing, yet its vacuum step lies 0.26 ± 0.05 V from that of the stack with no layer, for an unknown cause. So the zero of these shifts is unsure by about that much, and those from the blank were mostly more negative than the measured ones.", "threshold_shift_of_all_cells_V": {"mean": 0.183, "standard_error": 0.08, "cells": 128, "mean_from_the_stack_with_no_layer": 0.448}, "r2SCAN": {"vacuum_step_hafnia_less_silica_eV": -2.245, "slab_gap_eV": 4.006, "highest_filled_state_shares": {"O": 0.95, "Si": 0.04, "Hf": 0.0, "Al": 0.01}, "lowest_empty_state_shares": {"O": 0.4, "Si": 0.0, "Hf": 0.6, "Al": 0.0}, "threshold_shift_V": 0.745, "largest_force_left_eV_per_angstrom": 0.068, "dopants": {"Al": {"effective_coordination_number": 4.07, "oxygen_bond_angstrom": 1.789, "share_of_its_oxygens_on_Si": 0.46, "share_of_its_oxygens_on_Hf": 0.5}}, "Si_O_Si_bridges": 42, "oxygens_on_one_Si": 12, "O_O_bonds": 0}, "structure_from_the_learned_potentials": {"cell_angstrom": [10.5, 10.5, 29.0], "elements": "O Si O O O O Si O O O Si O O O Si O O Si O Si O Si O O O Si O Si Si O Si Si O O O O Si O O O O O Si O O O O O Si Si Si Si O O O O O O O O Si O O Si Si Si O O Si O Si O O Hf O Hf Hf Hf Hf O Hf O Hf Hf O O Hf O Hf O Hf O Hf O O Hf O O O Hf O Hf O O O O O O O O O O Hf O O O O O O O O O O O Hf Hf Hf O Hf O O Hf O O O O Hf O Hf O Hf O O O O O Al O O Al O O Al Al Al O Al O O Al O O Al O", "tags": "01010000100110100100010101110100001000111101111011010101101111101001001111221122122112121211222211111221222112212122211112221221111212111222212111111111111111111111", "positions_angstrom": [[2.121, 7.28, 5.48], [6.376, 8.632, 10.237], [10.264, 1.556, 8.215], [7.291, 4.812, 13.462], [2.691, 8.242, 7.97], [8.355, 8.876, 7.035], [4.831, 10.38, 6.364], [0.05, 10.174, 6.254], [1.768, 7.839, 17.562], [6.27, 8.581, 8.603], [0.687, 0.964, 6.992], [2.664, 9.058, 11.522], [1.266, 2.497, 10.285], [10.127, 7.461, 5.851], [1.673, 7.821, 11.637], [0.096, 8.623, 8.267], [5.405, 4.219, 6.63], [5.469, 5.793, 10.398], [1.073, 3.748, 7.82], [0.381, 2.865, 8.974], [3.674, 9.359, 5.786], [9.23, 4.22, 11.012], [3.021, 3.514, 5.957], [7.622, 9.332, 11.03], [0.8, 4.905, 5.496], [6.745, 3.66, 12.344], [8.125, 3.167, 11.619], [1.597, 1.418, 14.352], [0.868, 6.426, 6.064], [5.911, 4.474, 11.213], [1.425, 3.586, 6.245], [3.498, 0.993, 8.587], [4.831, 1.484, 5.89], [4.603, 10.494, 7.956], [5.996, 2.556, 13.181], [6.742, 6.724, 6.873], [9.913, 8.779, 6.805], [4.023, 2.496, 8.189], [3.352, 0.721, 10.151], [2.774, 3.996, 11.778], [6.652, 10.305, 13.39], [7.753, 5.676, 16.049], [6.857, 8.356, 7.117], [3.941, 6.139, 10.777], [2.15, 6.523, 12.506], [9.627, 3.76, 9.516], [6.388, 7.07, 10.724], [1.055, 6.288, 7.683], [3.33, 5.461, 12.087], [9.255, 9.586, 16.18], [1.317, 7.613, 8.573], [0.162, 9.502, 13.532], [0.813, 2.128, 5.842], [0.386, 8.296, 12.503], [2.126, 0.716, 7.734], [7.743, 7.866, 13.197], [4.088, 0.499, 12.673], [6.137, 9.443, 6.121], [9.212, 10.083, 13.162], [1.308, 7.306, 10.149], [3.812, 10.19, 11.34], [0.106, 4.197, 11.896], [1.867, 4.9, 14.824], [5.452, 5.758, 7.244], [7.75, 9.411, 12.689], [3.242, 7.932, 6.452], [4.287, 6.706, 6.637], [5.065, 9.37, 10.758], [4.372, 2.923, 6.646], [5.309, 5.519, 8.85], [1.377, 3.209, 11.757], [9.808, 2.072, 17.608], [5.216, 0.939, 15.562], [7.727, 5.657, 18.097], [2.485, 3.406, 21.499], [4.235, 4.82, 21.984], [4.456, 5.824, 18.206], [9.389, 3.136, 19.324], [4.235, 10.068, 21.998], [5.989, 5.932, 21.704], [5.864, 8.822, 19.318], [9.484, 3.403, 21.503], [0.735, 4.818, 21.984], [2.469, 8.66, 19.365], [0.666, 4.675, 19.867], [2.485, 0.68, 21.702], [9.621, 8.761, 19.438], [4.234, 8.694, 23.47], [0.903, 0.954, 18.016], [7.731, 3.445, 23.457], [3.256, 6.25, 14.811], [7.554, 2.747, 15.967], [9.486, 2.152, 23.086], [2.484, 8.654, 21.514], [4.231, 3.448, 23.455], [0.736, 10.066, 21.998], [9.517, 4.614, 18.006], [2.953, 1.784, 15.078], [0.722, 2.158, 19.643], [0.58, 6.124, 18.231], [2.429, 5.148, 18.094], [7.737, 4.818, 21.988], [0.734, 6.252, 23.515], [6.319, 6.977, 18.623], [4.236, 1.009, 23.515], [5.982, 3.408, 21.5], [5.982, 8.656, 21.515], [7.597, 2.02, 18.907], [7.705, 4.478, 19.865], [0.736, 1.008, 23.516], [0.738, 3.447, 23.455], [4.019, 7.422, 19.318], [2.485, 7.399, 23.094], [4.212, 4.293, 19.802], [7.74, 6.252, 23.518], [9.485, 0.675, 21.707], [5.987, 0.681, 21.704], [9.586, 3.71, 14.994], [8.674, 5.709, 11.182], [5.037, 1.917, 17.956], [2.493, 2.234, 17.804], [9.486, 5.93, 21.7], [9.483, 8.652, 21.513], [4.235, 6.253, 23.514], [6.002, 3.11, 19.352], [7.734, 10.066, 22.0], [5.985, 2.156, 23.085], [9.539, 6.172, 13.981], [2.29, 3.536, 19.36], [7.781, 9.52, 19.889], [8.297, 8.338, 16.099], [2.486, 2.157, 23.084], [4.149, 9.889, 19.864], [2.484, 5.932, 21.699], [9.119, 7.106, 18.526], [1.256, 2.311, 13.063], [6.649, 1.082, 16.945], [7.735, 1.007, 23.52], [9.487, 7.398, 23.094], [0.735, 8.694, 23.47], [5.987, 7.401, 23.096], [10.475, 6.268, 16.247], [7.73, 8.692, 23.471], [8.482, 0.467, 15.899], [2.664, 8.102, 14.861], [0.799, 7.464, 19.79], [9.35, 2.143, 15.88], [0.083, 9.106, 15.223], [1.452, 10.435, 13.655], [8.261, 6.291, 12.747], [2.493, 10.307, 17.057], [0.846, 10.05, 19.714], [3.677, 1.349, 16.628], [0.186, 5.085, 14.86], [8.96, 6.876, 15.507], [4.347, 5.548, 13.326], [1.868, 8.87, 16.139], [6.02, 4.48, 17.922], [6.232, 9.831, 17.713], [7.844, 4.211, 15.064], [10.017, 9.77, 17.617], [0.453, 1.4, 15.532], [5.404, 0.972, 13.713], [4.44, 6.183, 16.34]]}, "structure_after_r2SCAN": {"cell_angstrom": [10.5, 10.5, 29.0], "elements": "O Si O O O O Si O O O Si O O O Si O O Si O Si O Si O O O Si O Si Si O Si Si O O O O Si O O O O O Si O O O O O Si Si Si Si O O O O O O O O Si O O Si Si Si O O Si O Si O O Hf O Hf Hf Hf Hf O Hf O Hf Hf O O Hf O Hf O Hf O Hf O O Hf O O O Hf O Hf O O O O O O O O O O Hf O O O O O O O O O O O Hf Hf Hf O Hf O O Hf O O O O Hf O Hf O Hf O O O O O Al O O Al O O Al Al Al O Al O O Al O O Al O", "tags": "01010000100110100100010101110100001000111101111011010101101111101001001111221122122112121211222211111221222112212122211112221221111212111222212111111111111111111111", "positions_angstrom": [[2.121, 7.28, 5.48], [6.304, 8.639, 10.23], [10.264, 1.556, 8.215], [7.171, 4.843, 13.373], [2.691, 8.242, 7.97], [8.355, 8.876, 7.035], [4.831, 10.38, 6.364], [0.05, 10.174, 6.254], [1.48, 7.894, 17.515], [6.27, 8.581, 8.603], [0.687, 0.964, 6.992], [2.571, 9.116, 11.525], [1.217, 2.519, 10.32], [10.127, 7.461, 5.851], [1.591, 7.876, 11.633], [0.096, 8.623, 8.267], [5.405, 4.219, 6.63], [5.404, 5.807, 10.391], [1.073, 3.748, 7.82], [0.381, 2.865, 8.974], [3.674, 9.359, 5.786], [9.162, 4.254, 10.938], [3.021, 3.514, 5.957], [7.532, 9.359, 11.027], [0.8, 4.905, 5.496], [6.676, 3.656, 12.284], [8.065, 3.194, 11.561], [1.389, 1.515, 14.364], [0.868, 6.426, 6.064], [5.802, 4.461, 11.184], [1.425, 3.586, 6.245], [3.498, 0.993, 8.587], [4.831, 1.484, 5.89], [4.603, 10.494, 7.956], [5.96, 2.55, 13.15], [6.742, 6.724, 6.873], [9.913, 8.779, 6.805], [4.023, 2.496, 8.189], [3.323, 0.748, 10.146], [2.692, 4.059, 11.784], [6.519, 10.294, 13.399], [7.478, 5.749, 15.958], [6.857, 8.356, 7.117], [3.883, 6.178, 10.767], [2.096, 6.591, 12.51], [9.596, 3.756, 9.47], [6.319, 7.081, 10.755], [1.055, 6.288, 7.683], [3.272, 5.514, 12.083], [9.037, 9.655, 16.104], [1.317, 7.613, 8.573], [0.032, 9.555, 13.509], [0.813, 2.128, 5.842], [0.296, 8.348, 12.491], [2.126, 0.716, 7.734], [7.597, 7.872, 13.178], [3.994, 0.533, 12.665], [6.137, 9.443, 6.121], [9.07, 10.097, 13.144], [1.272, 7.319, 10.153], [3.746, 10.213, 11.334], [0.027, 4.3, 11.834], [1.659, 5.024, 14.829], [5.452, 5.758, 7.244], [7.617, 9.42, 12.683], [3.242, 7.932, 6.452], [4.287, 6.706, 6.637], [4.98, 9.357, 10.754], [4.372, 2.923, 6.646], [5.309, 5.519, 8.85], [1.287, 3.291, 11.76], [9.52, 2.139, 17.574], [5.019, 0.992, 15.522], [7.402, 5.731, 18.01], [2.145, 3.452, 21.45], [3.896, 4.866, 21.936], [4.131, 5.9, 18.171], [9.08, 3.215, 19.269], [3.895, 10.113, 21.949], [5.65, 5.978, 21.656], [5.538, 8.88, 19.266], [9.144, 3.448, 21.454], [0.395, 4.864, 21.936], [2.148, 8.744, 19.302], [0.318, 4.738, 19.821], [2.145, 0.726, 21.653], [9.29, 8.826, 19.381], [3.894, 8.74, 23.421], [0.616, 1.026, 17.989], [7.391, 3.491, 23.409], [3.037, 6.376, 14.741], [7.318, 2.817, 15.936], [9.146, 2.198, 23.038], [2.144, 8.7, 21.466], [3.892, 3.494, 23.407], [0.396, 10.112, 21.949], [9.192, 4.686, 17.951], [2.728, 1.857, 15.121], [0.405, 2.229, 19.61], [0.258, 6.198, 18.177], [2.102, 5.213, 18.067], [7.397, 4.864, 21.939], [0.395, 6.298, 23.467], [5.994, 7.031, 18.593], [3.896, 1.055, 23.466], [5.642, 3.454, 21.452], [5.643, 8.701, 21.466], [7.29, 2.092, 18.858], [7.372, 4.549, 19.803], [0.396, 1.054, 23.468], [0.398, 3.492, 23.407], [3.692, 7.497, 19.288], [2.146, 7.445, 23.045], [3.895, 4.342, 19.76], [7.401, 6.298, 23.47], [9.145, 0.721, 21.658], [5.647, 0.726, 21.656], [9.37, 3.778, 14.974], [8.563, 5.729, 11.086], [4.769, 1.962, 17.901], [2.224, 2.285, 17.813], [9.147, 5.976, 21.652], [9.144, 8.698, 21.464], [3.895, 6.299, 23.465], [5.69, 3.192, 19.292], [7.394, 10.112, 21.951], [5.646, 2.202, 23.036], [9.361, 6.209, 13.902], [1.966, 3.61, 19.319], [7.449, 9.575, 19.854], [8.075, 8.422, 15.968], [2.146, 2.202, 23.035], [3.828, 9.964, 19.817], [2.144, 5.978, 21.651], [8.781, 7.189, 18.447], [1.1, 2.458, 13.103], [6.424, 1.131, 16.912], [7.396, 1.053, 23.471], [9.147, 7.444, 23.045], [0.396, 8.739, 23.421], [5.647, 7.447, 23.047], [10.175, 6.34, 16.199], [7.391, 8.738, 23.423], [8.258, 0.538, 15.836], [2.446, 8.232, 14.819], [0.46, 7.54, 19.725], [9.109, 2.212, 15.838], [-0.083, 9.2, 15.206], [1.263, 10.559, 13.615], [8.111, 6.318, 12.638], [2.245, 10.349, 17.086], [0.517, 10.117, 19.688], [3.449, 1.403, 16.647], [-0.027, 5.155, 14.831], [8.687, 6.94, 15.382], [4.24, 5.598, 13.357], [1.635, 8.94, 16.118], [5.691, 4.551, 17.85], [5.957, 9.876, 17.665], [7.619, 4.261, 15.01], [9.733, 9.834, 17.573], [0.227, 1.472, 15.53], [5.306, 0.995, 13.697], [4.136, 6.329, 16.334]]}, "run_times": ["melt and quench of 2 cells with the learned potential PET-MAD, 64 runs (164 atoms): 2,243 to 5,578 s each on 4 vCPUs (AMD EPYC, Intel Xeon).", "r²SCAN relaxation, 128 runs (164 atoms): 92 to 671 s each on 16 vCPUs (AMD EPYC, Intel Xeon).", "HSE06 single point, 4 runs (164 atoms): 344 to 856 s each on 16 vCPUs (AMD EPYC, Intel Xeon)."]}